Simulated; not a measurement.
{"material": "bilayer AuTeI", "family": "bilayers of layered halides, oxides and other crystals", "design": {"layer": "AuTeI"}, "joint": "bilayer AuTeI", "method": "Two layers in vacuum, at 0 K, with their atoms and lattice relaxed in r²SCAN+rVV10 (PAW, 500 eV, and 700 eV for the lattice). They are also pressed up to 1.2 Å closer and relaxed again, and the lower minimum is kept. Stiffnesses are those between the layers' centres of mass, with each plane of atoms free to move as a whole, and that for shear is the mean of two directions. The parted layers keep the joint's lattice. Where a crystal has two unlike gaps that alternate, only one is calculated. Band gaps are found on a k-mesh, where any spin–orbit shift is r²SCAN's, and any shift to HSE06 is interpolated from a mesh that may be coarser. Energies and forces have no spin–orbit coupling or dipole correction. No other stacking, magnetic order or charge-density wave is sought.", "check_against_measurements": {"summary": "The gap was compared with those of 43 bulk crystals (Crystallography Open Database), 36 of them with halogens outermost. On the 40 that gave a value it was 0.02 Å too wide on average, and 0.11 Å off in a change between two of them, against 1.0 Å for predicting none. Only three had gaps under 2 Å, which came out about 0.16 Å too narrow, and without them the error is 0.09 Å against 0.46. All but one had at most 8 atoms in a layer's cell, as only half of the list does. The comparison leaves out hydroxides, which are unchecked, and five layers with pnictogens outermost that had been compared earlier, one of which was 1.1 Å wider than its bulk crystal. The stiffnesses were compared with 13 crystals' each, nearly all from a bulk crystal's elastic constants or vibrations, which needn't be a bilayer's. A change in the shear stiffness was off by a factor of 2.3, against 2.7 for predicting none, and one in the normal stiffness by a factor of 2.6, which is no better than predicting none. Without that same pnictogen the factors are 1.5 and 1.9. The work of separation is unchecked.", "properties": {"gap between the layers": {"bar": "met", "least_change_taken_as_resolved": "0.35 Å"}}, "failed": {"normal stiffness": "an error in a change of 0.96 in the logarithm, against a bar of 0.25 and 0.88 for predicting no change"}}, "start": "The layers began as they lie in a measured crystal, of space group 14 (the Crystallography Open Database's entry 1510182; Fenner and Mootz, Journal of Solid State Chemistry, 1978). Their gap began at 2.47 Å. Once relaxed, they were pressed 1.2 Å closer and relaxed again, which led to the same energy, within 0.002 J/m².", "spins": "The calculation has no spin polarisation.", "k_mesh": [8, 7], "values": {"normal_stiffness_GPa_per_nm": 34.1, "breathing_mode_per_cm": 18.7, "breathing_mode_share_of_rigid_motion": 0.96, "shear_stiffness_GPa_per_nm": 10.5, "shear_modes_per_cm": [7.5, 12.6], "gap_between_outermost_nuclei_angstrom": 2.532, "nearest_atoms": "I–I", "nearest_distance_angstrom": 3.68, "work_of_separation_J_per_m2": 0.254, "rigid_pull_angstrom_and_J_per_m2": [[-0.359, 0.0359], [-0.179, 0.0076], [0.001, 0.0], [0.181, 0.0057], [0.361, 0.0196], [0.541, 0.0378], [0.721, 0.0578], [0.901, 0.0781], [1.081, 0.0974]], "one_layer_as_it_lies_in_the_joint": {"method": "HSE06 plus r²SCAN's spin–orbit shift", "band_gap_eV": 1.5}, "bilayer": {"method": "HSE06 plus r²SCAN's spin–orbit shift", "band_gap_eV": 1.44}}, "structure_before_relaxing": {"lattice_angstrom": [[7.255, 0.0, 0.0], [0.0, 7.624, 0.0], [0.0, 0.0, 25.92]], "symbols": ["Au", "I", "Te", "Te", "Te", "Au", "Au", "Au", "Te", "I", "I", "I", "Au", "I", "Te", "Te", "Te", "Au", "Au", "Au", "Te", "I", "I", "I"], "positions_angstrom": [[5.418, 1.064, 9.693], [7.115, 0.653, 11.726], [4.045, 6.632, 10.657], [6.838, 2.82, 8.242], [3.21, 0.992, 8.242], [5.465, 4.876, 9.207], [1.837, 6.56, 9.207], [1.79, 2.748, 9.693], [0.417, 4.804, 10.657], [3.768, 4.465, 7.174], [0.14, 6.971, 7.174], [3.487, 3.159, 11.726], [0.21, 1.064, 16.713], [1.908, 0.653, 18.746], [6.093, 6.632, 17.678], [1.63, 2.82, 15.263], [5.258, 0.992, 15.263], [0.257, 4.876, 16.227], [3.885, 6.56, 16.227], [3.838, 2.748, 16.713], [2.465, 4.804, 17.678], [5.815, 4.465, 14.194], [2.188, 6.971, 14.194], [5.535, 3.159, 18.746]], "layer": [0, 0, 0, 0, 0, 0, 0, 0, 0, 0, 0, 0, 1, 1, 1, 1, 1, 1, 1, 1, 1, 1, 1, 1]}, "structure": {"lattice_angstrom": [[7.2356, 0.0, 0.0], [0.0, 7.6877, 0.0], [0.0, 0.0, 25.92]], "symbols": ["Au", "I", "Te", "Te", "Te", "Au", "Au", "Au", "Te", "I", "I", "I", "Au", "I", "Te", "Te", "Te", "Au", "Au", "Au", "Te", "I", "I", "I"], "positions_angstrom": [[5.39, 1.041, 9.642], [7.101, 0.666, 11.694], [4.033, 6.643, 10.606], [6.811, 2.801, 8.173], [3.193, 1.043, 8.173], [5.455, 4.887, 9.132], [1.837, 6.645, 9.132], [1.772, 2.802, 9.642], [0.415, 4.889, 10.606], [3.736, 4.492, 7.087], [0.119, 7.04, 7.087], [3.483, 3.178, 11.694], [0.205, 1.043, 16.787], [1.924, 0.648, 18.832], [6.084, 6.645, 17.746], [1.627, 2.799, 15.313], [5.245, 1.045, 15.313], [0.27, 4.885, 16.277], [3.888, 6.646, 16.277], [3.823, 2.801, 16.787], [2.467, 4.887, 17.746], [5.795, 4.51, 14.225], [2.177, 7.021, 14.225], [5.541, 3.196, 18.832]], "layer": [0, 0, 0, 0, 0, 0, 0, 0, 0, 0, 0, 0, 1, 1, 1, 1, 1, 1, 1, 1, 1, 1, 1, 1]}, "run_times": ["r²SCAN+rVV10 relaxation of the lattice in the DFT code, 2 runs (24 atoms): 537 to 759 s each on 16 vCPUs (AMD EPYC).", "r²SCAN+rVV10 relaxation, 3 runs (12 to 24 atoms): 42 to 176 s each on 16 vCPUs (AMD EPYC).", "r²SCAN+rVV10 single points, 13 runs (24 atoms): 139 to 1,139 s each on 16 vCPUs (AMD EPYC, Intel Xeon).", "r²SCAN+rVV10 band edges, 4 runs (12 to 24 atoms): 14 to 155 s each on 16 vCPUs (AMD EPYC, Intel Xeon).", "r²SCAN spin–orbit band edges (12 atoms): 686 s on 16 vCPUs (Intel Xeon).", "HSE06 band edges, 2 runs (12 to 24 atoms): 263 to 1,383 s each on 16 vCPUs (AMD EPYC).", "r²SCAN spin–orbit band edges (24 atoms): 249 s on 60 vCPUs (AMD EPYC)."]}